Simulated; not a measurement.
{"step": "O2* → 2 O*", "covered_by": "CH2CHCHCH2*, 2 in the cell, or 2.0 a nm²", "face": "Ru(0001)", "about": "Part of a network of reactions for the thermal atomic layer deposition of Ru on itself. The slab was cut from the crystal at rev-vdW-DF2's lattice (a = 2.711, c = 4.276 Å), and is 6.4 Å thick, with its lowest 50% of atoms held. In rev-vdW-DF2's tests of this slab with Cl, CO and an adatom, a finer k-mesh than the energies' moved an energy of adsorption by up to 0.01 eV (0.5%), a wider cell (where the site was the same) by 0.01 eV (0.6%), and more held layers by 0.07 eV (3.3%), where the percentages are of those energies' mean size.", "method": "Plane-wave PAW DFT in our DFT code. rev-vdW-DF2 made the structures and vibrations, from starts that learned potentials proposed, and r²SCAN+rVV10, optB88-vdW and RPBE are single points on those structures. optB88-vdW is close kin to rev-vdW-DF2, so their agreement shows little. RPBE has no dispersion, so it binds large fragments too weakly, to the slab and to each other. A star marks what is adsorbed. Energies are electronic, with no zero-point energy unless they say so. PET-MAD ran with D3 dispersion. The slab is Ru64, with its lowest 32 atoms held, in a cell of 1.02 nm² by 22.5 Å, with a dipole correction. Its k-mesh is 2×2 shifted for structures and 3×3 shifted for energies, which are extrapolated from a Gaussian smearing of 0.2 eV. Each energy had a search for lower electronic states. rev-vdW-DF2's also tested for a magnet, and the other methods have spin only where it found one. In a bond or a structure the slab's atoms are marked (s) and the layer's (l), and z is from the slab's highest atom under the layer alone. Atoms count as bonded within 1.22 times the sum of their covalent radii plus 0.1 Å, and hollows of different stacking aren't told apart. Wavenumbers are with the slab held still, so by the reduced mass the stretch of a bond to one of its atoms is too low, by up to about half where that atom is much the lighter. The layer is held still too, so the stretch of a heavy atom's bond to one of its light atoms can be several times too low. The layer's copies are spectators, and whatever the equation names is added to them. Every structure has that same count, which stay whole on the slab but are arranged anew, and its energy is taken against the layer alone, as its own search arranged it, which needn't be the lowest way. What is added can squeeze the spectators into the rest of a small cell, which can cost more than on a wide face at this coverage. Only a metal atom that is added, bare or in a complex, may bond to spectators, and not if one of its ligands is their like. Any other bond to one counts as another species, and so as another step. Whether such a layer would form, or last at a process's temperature, isn't tested here. Each reactant and product is at its lowest found, in a cell of its own with the whole layer. But O2* was sought by landing the free molecule, so a lower form may lie behind a barrier. A path may pass through such a form, and the values still count from the given one.", "the_layer_alone_in_rev-vdW-DF2": {"copies_by_their_bonds": {"C to 1 Ru (×2); C to 2 Ru; C to 3 Ru": 2}}, "search": "The learned potential PET-MAD began 18 scans and 40 guesses with the bonds half made, tried tops in 112 further arrangements of the spectators, and refined the lowest. DFT tried 3 of its lowest paths, and a lower one may exist. Moves between sites, of the spectators too, are taken to be faster than the step.", "known_errors": ["Against 15 barriers of small molecules on Ru, Rh, Ir and NiAl, derived from measurements (three are those of functionals that match molecular beams, one of them RPBE), the mean absolute error was 0.41 eV (46% of the mean size) in rev-vdW-DF2, 0.50 (55%) in r²SCAN+rVV10, 0.35 (39%) in optB88-vdW and 0.16 (18%) in RPBE. On average rev-vdW-DF2 put the 7 from the gas 0.56 eV (77%) too low, the 5 splittings on the surface 0.29 eV (31%) too low and the 3 recombinations 0.28 eV (22%) too high. In rev-vdW-DF2, 29 differences between them of over 0.2 eV (0.87 on average) were 58% off, and 86% had the right sign. So rev-vdW-DF2 missed our pass mark (0.2 eV and 25%, with differences under 50% off and 85% right in sign). RPBE met it. Trends between faces are barely tested. No measured case had a halogen, a precursor or a large ligand, or was on Mo or a silicide.", "That check is of clean faces. Among spectators only two values were checked, water's binding among O on Ru and CO's barrier to burning among O on Rh (with 0.44 of a layer, against the measured 0.5), and the mean absolute error was 0.18 eV (20% of the mean size) in rev-vdW-DF2, 0.33 (37%) in r²SCAN+rVV10, 0.18 (21%) in optB88-vdW and 0.27 (30%) in RPBE. These are too few for a pass.", "A lower arrangement may exist. A fragment that is no step's reactant has seldom had such a start.", "Of 161 random states and tops on covered faces, a search twice as long from another seed found one lower by over 0.1 eV for 29 (18%), by 1.12 eV at most, and only a higher one for 25. It found one for 1 of the 2 that had none.", "In 14 random cases with no spin in the narrower cells, VASP's r²SCAN+rVV10 gave the saddles' heights over their two ends within 0.008 eV of this program's on average (1.0% of their mean size), and 0.04 eV at worst."], "outcome": "On the lowest proposed path DFT found no saddle, and its start relaxed straight to the products. The top is no stationary point: DFT relaxed it with its reacting coordinates held where PET-MAD's path was highest, and with springs on any other bond within the adsorbate that was about to part.", "reaction_energy_eV": {"covered": {"rev-vdW-DF2": -3.79, "r²SCAN+rVV10": -4.04, "optB88-vdW": -3.8, "RPBE": -3.52, "range": "0.52 eV, 14% of their mean size (0.25 eV without RPBE)", "signs": "agree"}}, "in_rev-vdW-DF2": {"apart": {"O2*": "O to 1 Ru (×2)", "O*": "O to 3 Ru"}, "along_the_path": {"top": {"eV_against_the_top_on_the_structures_mesh": 0.0, "parting_O1–O2_Å": 1.67, "bonded": "O to 1 Ru; O to 2 Ru"}, "after": {"eV_against_the_top_on_the_structures_mesh": -1.88, "parting_O1–O2_Å": 3.07, "bonded": "O to 1 Ru; O to 3 Ru"}}, "at_the_top": {"bonds_to_the_slab_Å": {"O1–Ru(s)": [1.86], "O2–Ru(s)": [2.05, 2.09]}, "bader_charge_e": -1.12, "bader_charges_e": {"O1": -0.53, "O2": -0.59}, "work_function_eV": {"the_layer_alone": 3.98, "with_it": 4.28}, "wavenumbers_cm-1": "494i 66i 202 238 453 561", "to_the_nearest_spectators_Å": ["O2–H(l) 2.67", "O1–H(l) 2.90"], "structure_Å": "O1 0.00 0.00 1.80; O2 -0.11 -1.66 1.58; Ru(s) -0.07 0.61 0.05; Ru(s) -1.37 -1.74 -0.03; Ru(s) 1.23 -1.75 -0.03; H(l) -0.83 -4.13 2.31; H(l) -0.77 2.68 2.61"}}, "notes": ["On the clean face's lowest proposed path DFT found no saddle, as it only falls towards the products, so there is no top to compare.", "Where a top lies below the reactants or the products, the barrier is only the rise to the higher of those."], "doubts": ["The barrier to getting through the layer from the gas has no estimate here, and may be what limits this step.", "Some of these results are doubtful; see the notes after them."], "notes_on_the_results": {"doubts": ["In rev-vdW-DF2 3 of 5 starts of O2* didn't stay as they were. The lowest of those became 2 O*, 3.00 eV below the given state, which may be short-lived."]}, "run_times": ["a search for a fragment's layers with the learned potential PET-MAD (124 atoms): 1,649 s on 16 vCPUs (AMD EPYC).", "anneals by molecular dynamics, and relaxations with a learned potential, and not DFT (84 atoms): 85 s on one shared H100.", "relaxations with a learned potential, and not DFT (84 atoms): 1 s on one shared H100.", "rev-vdW-DF2 relaxation of a slab in our DFT code, 4 runs (84 atoms): 66 to 121 s each on 16 vCPUs (AMD EPYC).", "rev-vdW-DF2 single point on a slab in our DFT code, with a search for lower electronic states, 4 runs (84 to 86 atoms): 41 to 842 s each on 16 vCPUs (AMD EPYC, Intel Xeon).", "a search for a fragment's poses with the learned potential PET-MAD (66 atoms): 117 s on 16 vCPUs (AMD EPYC).", "a search for a step's saddles with the learned potential PET-MAD, 2 runs (66 to 86 atoms): 475 to 1,857 s each on 16 vCPUs (AMD EPYC, Intel Xeon).", "a search for a fragment's poses among spectators with the learned potential PET-MAD (86 atoms): 251 s on 16 vCPUs (AMD EPYC).", "rev-vdW-DF2 search for a saddle and its ends in our DFT code, with the learned potential PET-MAD choosing the steps (86 atoms): 1,555 s on 16 vCPUs (AMD EPYC).", "r²SCAN+rVV10 single point on a slab in our DFT code, with a search for lower electronic states, 2 runs (84 to 86 atoms): 284 to 565 s each on 16 vCPUs (Intel Xeon).", "optB88-vdW single point on a slab in our DFT code, with a search for lower electronic states, 2 runs (84 to 86 atoms): 50 to 76 s each on 16 vCPUs (AMD EPYC).", "RPBE single point on a slab in our DFT code, with a search for lower electronic states, 2 runs (84 to 86 atoms): 49 to 71 s each on 16 vCPUs (Intel Xeon).", "rev-vdW-DF2 force constants of an adsorbate by finite differences in our DFT code (86 atoms): 164 s on 16 vCPUs (Intel Xeon)."]}